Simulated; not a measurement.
{"formula": "C12H8MnN6O5", "space_group": "P-1", "property": "magnetic ordering temperature, exchange couplings and magnons", "method": {"name": "r²SCAN+rVV10 fit to collinear orders' energies, with a classical Monte Carlo", "program": "The DFT code and UppASD 6.0.2", "known_error": "On insulators in our tests, it came within a quarter of the measured ordering temperature for 8 of 17, and was mostly too high."}, "notes": ["The couplings are from the energies of collinear orders, with the relaxed crystal held. 16 runs were made, in cells of up to 128 atoms. The k-meshes have 12 to 27 points.", "The magnons are from linear spin-wave theory without anisotropy.", "The Curie–Weiss temperature is much rougher than an ordering temperature, and can have the wrong sign where couplings compete.", "A coupling's neighbours are the number of such pairs that an atom of its first site has, on average.", "With the same couplings, quantum spins S would have mean-field and Curie–Weiss temperatures (S + 1)/S times as large as these classical ones.", "For Cr, Mn, Fe and Ni, r²SCAN's couplings are about 1.2 to 2.2 times too strong (judging by Alaei et al., arXiv:2504.15764). Classical spins order too low, which partly hides that in the temperature.", "The remaining notes are on the crystal's structure and ground state.", "Without a U, the gap in r²SCAN+rVV10 of a compound with moments on an open d shell can be several times too narrow.", "r²SCAN+rVV10 can choose the wrong magnetic order, or give one to a crystal that really has none."], "caution": "Some of these results are doubtful; see the notes after them.", "structure": {"cell": {"a": 8.728, "b": 9.268, "c": 9.59, "alpha": 108.76, "beta": 109.89, "gamma": 105.22}, "sites": [["Mn", "2i", 0.1215, 0.2981, 0.4875], ["C", "2i", 0.0669, 0.6093, 0.1694], ["C", "2i", 0.1167, 0.4831, 0.9341], ["C", "2i", 0.1306, 0.7067, 0.3525], ["C", "2i", 0.1437, 0.2628, 0.1578], ["C", "2i", 0.182, 0.5913, 0.0999], ["C", "2i", 0.2367, 0.671, 0.7198], ["C", "2i", 0.3205, 0.9466, 0.9438], ["C", "2i", 0.3775, 0.254, 0.3127], ["C", "2i", 0.3789, 0.8414, 0.8574], ["C", "2i", 0.3798, 0.1163, 0.6385], ["C", "2i", 0.4352, 0.1002, 0.0819], ["C", "2i", 0.4901, 0.6193, 0.2465], ["O", "2i", 0.0023, 0.9835, 0.6838], ["O", "2i", 0.0218, 0.7627, 0.3886], ["O", "2i", 0.0766, 0.6534, 0.6683], ["O", "2i", 0.2745, 0.7239, 0.4536], ["O", "2i", 0.286, 0.5554, 0.6765], ["N", "2i", 0.1973, 0.1902, 0.0532], ["N", "2i", 0.2492, 0.3035, 0.3187], ["N", "2i", 0.3492, 0.1871, 0.1547], ["N", "2i", 0.3493, 0.2556, 0.6492], ["N", "2i", 0.3705, 0.6815, 0.1991], ["N", "2i", 0.4516, 0.8516, 0.2725], ["H", "2i", -0.0053, 0.0712, 0.6488], ["H", "2i", 0.0274, 0.2892, 0.1194], ["H", "2i", 0.0673, 0.0456, 0.8047], ["H", "2i", 0.208, 0.4719, 0.8821], ["H", "2i", 0.1785, 0.9034, 0.9035], ["H", "2i", 0.276, -0.0096, 0.568], ["H", "2i", 0.4588, 0.4879, 0.2061], ["H", "2i", 0.4895, 0.2633, 0.4147]], "relaxed_in": "r²SCAN+rVV10", "starting_structure": "a measured one from the Crystallography Open Database"}, "values": {"neel_temperature_K": 1.4, "mean_field_temperature_K": 7.5, "curie_weiss_temperature_K": -8.1, "model_keeps_the_order": true, "magnon_bandwidth_meV": 0.58, "fastest_magnon_speed_km_per_s": 0.38, "slowest_magnon_speed_km_per_s": 0.09, "mean_spins_with_what_they_induce_μB": {"Mn": 5.0}, "chief_couplings": [{"pair": "Mn–Mn", "distance_Å": 4.74, "neighbours": 1, "spins": "opposed", "J_meV": -1.62}, {"pair": "Mn–Mn", "distance_Å": 5.49, "neighbours": 1, "spins": "opposed", "J_meV": -0.21}, {"pair": "Mn–Mn", "distance_Å": 6.56, "neighbours": 1, "spins": "opposed", "J_meV": -0.11}, {"pair": "Mn–Mn", "distance_Å": 8.34, "neighbours": 1, "spins": "opposed", "J_meV": -0.09}, {"pair": "Mn–Mn", "distance_Å": 8.73, "neighbours": 2, "spins": "parallel", "J_meV": -0.04}]}, "ground_state": {"method": "r²SCAN+rVV10", "program": "dft", "energy_above_hull_meV_per_atom": 229, "magnetic_order": "antiferromagnetic"}, "notes_on_the_results": {"notes": ["They are fitted to E = −Σ J e·e over pairs of unit vectors, so a positive J favours parallel spins. There are 7 couplings, out to 9.3 Å, which take in those of longer bonds. Of the couplings, 2 are too small to tell from none, and taken as none. The fit misses the energies by 0.03 meV per spin, where those energies span 2.0 meV per spin. So large a misfit could hide weak couplings that matter, so the results are rough.", "All of one atom's couplings add up to: Mn +1.95 meV. In such a sum each counts as positive where it favours this order. In the model, parallel spins lie 2.0 meV per spin above this order, with the structure held.", "In the model this order is stable against every small turn, so no spiral, canting or other order lies lower."]}, "run_times": {"this_property": ["r²SCAN+rVV10 single point, 16 runs (spin-polarised): from 22 s to 40 s (both of those: 128 atoms, 12 k-points) on 16 vCPUs (AMD EPYC), summing to 8.4 min.", "UppASD, classical Heisenberg Monte Carlo temperature scan with the model's ground state and spin waves (2 spins and 6 couplings per cell, supercells of some thousands of spins): 16 s on 16 vCPUs (Intel Xeon).", "Together these used 2.3 vCPU-hours."]}}